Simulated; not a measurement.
{"formula": "Cu2GaAlO4", "space_group": "P-3m1", "property": "effective masses", "method": {"name": "r²SCAN without spin–orbit coupling or phonons, as the bare bands' conductivity masses, averaged over each edge's carriers at 300 K", "program": "The DFT code and BoltzTraP2 26.3.1"}, "notes": ["A carrier's mass is the harmonic mean over directions.", "The distance to the next band is the least at one k-point, among the states within 0.1 eV of the edge.", "The remaining notes are on the crystal's structure and ground state.", "r²SCAN binds monovalent Cu in oxides too weakly against divalent Cu and the metal, by about 0.1 eV for each Cu atom in our test against measurement. So it makes Cu₂O unstable against CuO and Cu, though the real one is stable.", "r²SCAN puts Cu's and Ag's filled d levels too high, so such a compound's gap is typically 0.8 to 1.5 eV too narrow, and can close."], "caution": "Some of these results are doubtful; see the notes after them.", "values": {"electron_mass_mₑ": 0.59, "electron_masses_by_direction_mₑ": {"in the ab plane": 0.7, "along c": 0.45}, "electron_density_of_states_mass_mₑ": 0.59, "effective_density_of_conduction_states_at_300_K_per_cm3": 1.1e+19, "conduction_bottom_at": "Γ", "distance_to_the_next_conduction_band_eV": 1.6, "hole_mass_mₑ": 3.2, "hole_masses_by_direction_mₑ": {"in the ab plane": 2.4, "along c": 10}, "hole_density_of_states_mass_mₑ": 23, "effective_density_of_valence_states_at_300_K_per_cm3": 2.8e+21, "valence_top_at": "H", "distance_to_the_next_valence_band_eV": 0.0}, "structure": {"cell": {"a": 2.905, "c": 11.375}, "sites": [["Cu", "2d", "1/3", "2/3", 0.2534], ["Ga", "1a", 0, 0, 0], ["Al", "1b", 0, 0, 0.5], ["O", "2d", "1/3", "2/3", 0.0905], ["O", "2d", "1/3", "2/3", 0.4167]], "relaxed_in": "r²SCAN", "starting_structure": "a calculated one from the Open Quantum Materials Database"}, "ground_state": {"method": "r²SCAN", "program": "dft", "energy_above_hull_meV_per_atom": 9, "magnetic_order": "none"}, "notes_on_the_results": {"notes": ["Two bands meet at the valence top.", "The gap of these bands, 1.72 eV, is well under HSE06's with spin–orbit coupling, 2.88, so their edges may be other states than the real ones, or have other shapes."], "on_the_method": {"known_error": "We have no test on bands as narrow as its holes', whose masses depend strongly on the functional, and whose real carriers often hop as small polarons."}}, "run_times": {"this_property": ["r²SCAN single point with band energies, 6 runs (8 atoms, 128 k-points): from 3 s (bands at 1 k-point) to 18 s (bands at 320 k-points) on 4 vCPUs, summing to 64 s.", "BoltzTraP2, band interpolation and Boltzmann transport (8 atoms, 3 bands, 587 irreducible k-points): 11 s on 4 vCPUs (Intel Xeon).", "Together these used 5.0 vCPU-minutes."]}}